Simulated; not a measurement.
{"formula": "Ca3AsP", "space_group": "P2_1/c", "property": "lattice thermal conductivity", "of": {"temperature_K": 300}, "method": {"name": "the phonons' Boltzmann equation with three-phonon, four-phonon and isotope scattering, and wave-like tunnelling between branches, on forces from r²SCAN+rVV10", "program": "The DFT code, phono3py 4.13 and FourPhonon 1.3, with our own scripts for the force constants", "known_error": "In our test of r²SCAN near 300 K on 44 crystals that are bonded in three dimensions, it lay typically 13% above single crystals' measured values and 50% above polycrystals', and one in ten was off by a factor of 2."}, "notes": ["As and P are ordered here on sites with like surroundings, over which a real sample may mix them at random. The conductivity is the ordered model's. Scattering by disorder is left out, so the disordered alloy's may be several times lower, above all where it mixes unlike masses.", "The conductivity is a mean over directions, for the perfect lattice as it is at 0 K, whether or not that survives to this temperature.", "The force constants were fitted to the forces in 70 randomly displaced supercells, with Born charges found by perturbation theory with r²SCAN.", "The strongest bonds set the cubic forces' share, which says little of a loosely held atom.", "The carriers' medians are weighted by the heat that each mode carries, and that of the free path needn't be the product of the other two. These medians follow whichever modes still carry the heat, so more scattering can raise them.", "Branches are counted from the lowest at each wavevector.", "The phonons' mesh has 343 wavevectors, and a listed mode's share of the heat is that of all its equivalent wavevectors together. The modes nearest Γ also stand for the longer waves that the mesh misses, so their shares, and those of the lowest frequencies, depend on the mesh.", "Tunnelling between branches is in the conductivity, and is left out of the shares of the heat and of the medians.", "An element's sites are numbered in the order in which the structure lists them.", "Wavevectors q are in the reciprocal axes of the conventional cell.", "The remaining notes are on the crystal's structure and ground state.", "The gap in r²SCAN+rVV10 is typically 20 to 30% too narrow, by our tests."], "values": {"conductivity_W_per_m_K": 2.3, "conductivity_by_axis_W_per_m_K": {"a": 2.4, "b": 1.9, "c": 2.6}, "isotopically_pure_conductivity_W_per_m_K": 2.3, "conductivity_in_100_nm_grains_W_per_m_K": 1.8, "conductivity_by_axis_within_one_100_nm_grain_W_per_m_K": {"a": 1.8, "b": 1.5, "c": 2.0}, "frequency_below_which_heat_is_carried_in_100_nm_grains_cm-1": {"50%": 66, "90%": 190}, "percent_of_heat_by_the_lowest_three_branches_in_100_nm_grains": 54, "lattice_thermal_diffusivity_mm2_per_s": 1.6, "isochoric_heat_capacity_MJ_per_m3_K": 1.47, "heat_carriers": {"median_free_path_nm": 21, "median_speed_km_per_s": 2.6, "median_lifetime_ps": 7.7, "percent_of_heat_capacity_that_carries_half_the_heat": 0.86}, "frequency_below_which_heat_is_carried_cm-1": {"50%": 49, "90%": 170}, "percent_of_heat_by_frequency_cm-1": {"0 to 25": 12, "25 to 50": 40, "50 to 75": 15, "75 to 100": 9, "100 to 125": 6, "125 to 150": 5, "150 to 175": 4, "175 to 200": 3, "200 to 225": 2, "over 225": 4}, "percent_of_heat_by_branch": {"1": 20, "2": 22, "3": 23, "4": 4, "5": 2, "6": 2, "7 to 60": 27}, "modes_that_carry_the_most_heat": [{"branch": 3, "at": "q = (1/7, 0, 0)", "equivalent_wavevectors": 2, "frequency_cm-1": 35, "speed_km_per_s": 6.0, "lifetime_ps": 23, "percent_of_heat": 3.4}, {"branch": 3, "at": "q = (0, 0, 1/7)", "equivalent_wavevectors": 2, "frequency_cm-1": 30, "speed_km_per_s": 4.9, "lifetime_ps": 30, "percent_of_heat": 3.1}, {"branch": 2, "at": "q = (0, 1/7, 1/7)", "equivalent_wavevectors": 4, "frequency_cm-1": 27, "speed_km_per_s": 3.0, "lifetime_ps": 42, "percent_of_heat": 2.9}, {"branch": 3, "at": "q = (1/7, 1/7, 0)", "equivalent_wavevectors": 4, "frequency_cm-1": 45, "speed_km_per_s": 5.2, "lifetime_ps": 12, "percent_of_heat": 2.2}, {"branch": 3, "at": "q = (0, 1/7, 0)", "equivalent_wavevectors": 2, "frequency_cm-1": 31, "speed_km_per_s": 4.6, "lifetime_ps": 23, "percent_of_heat": 2.2}, {"branch": 1, "at": "q = (1/7, 0, 0)", "equivalent_wavevectors": 2, "frequency_cm-1": 16, "speed_km_per_s": 2.7, "lifetime_ps": 70, "percent_of_heat": 2.2}, {"branch": 1, "at": "q = (0, 0, 1/7)", "equivalent_wavevectors": 2, "frequency_cm-1": 16, "speed_km_per_s": 2.9, "lifetime_ps": 60, "percent_of_heat": 2.1}, {"branch": 3, "at": "q = (1/7, 0, −1/7)", "equivalent_wavevectors": 2, "frequency_cm-1": 42, "speed_km_per_s": 5.4, "lifetime_ps": 16, "percent_of_heat": 1.8}], "heat_capacity_weighted_anharmonic_linewidth_percent_of_frequency": 1.6, "cubic_forces_at_classical_thermal_displacements_percent_of_harmonic": 17, "four_phonon_percent_of_heat_carrying_phonons_scattering": 7, "tunnelling_percent_of_conductivity": 15}, "structure": {"cell": {"a": 8.356, "b": 7.879, "c": 8.093, "beta": 98.26}, "sites": [["Ca", "4e", 0.0609, 0.0098, 0.222], ["Ca", "4e", 0.2769, 0.1103, 0.5876], ["Ca", "4e", 0.3758, 0.6962, 0.4969], ["As", "4e", 0.4169, 0.0746, 0.262], ["P", "4e", 0.056, 0.7187, 0.0111]], "relaxed_in": "r²SCAN+rVV10", "starting_structure": "a calculated one from the Alexandria database"}, "ground_state": {"method": "r²SCAN+rVV10", "program": "dft", "energy_above_hull_meV_per_atom": 36, "magnetic_order": "none"}, "notes_on_the_results": {"notes": ["The conductivity would be 7% higher without four-phonon scattering, and unchanged in the relaxation-time approximation.", "Our own correction for the longest sound waves, which phono3py's mesh samples poorly, gives 12% of the conductivity.", "The grains' walls are taken to scatter every phonon. The conductivity in grains includes 0.34 W/(m K) of tunnelling, which was calculated again with the walls' scattering added to the modes' widths. The values by axis within one grain include tunnelling.", "Tunnelling isn't calculated again for the mean values without four-phonon scattering and with one isotope of each element, but is held at 0.33 W/(m K).", "By the fitted force constants, the lowest optical mode at Γ is 76 cm⁻¹, moving the atoms mostly along b, with 58% of its kinetic energy on As and 42% on Ca (30% on Ca3 and 11% on Ca2); and the lowest mode of the waves that double the cell, at q = (1/2, 0, 0), is 47 cm⁻¹, moving the atoms mostly along c, with 51% of its kinetic energy on As and 49% on Ca (35% on Ca3 and 12% on Ca2). A mode can be low because its atoms are heavy, so these shares needn't show which atom is held most loosely.", "A separate calculation of its harmonic spectrum, by frozen waves, found no imaginary mode at its own wavevectors."]}, "run_times": {"this_property": ["Drawing of randomly displaced supercells: 1 s on 4 vCPUs (AMD EPYC).", "r²SCAN+rVV10 single point, 74 runs: from 7 s (60 atoms, 4 k-points) to 1.8 min (100 atoms, 12 k-points) on 16 vCPUs, summing to 42 min.", "r²SCAN DFPT permittivity and Born charges with their ground state (20 atoms, 48 k-points, further k-points of its own for the field's response): 54 s on 16 vCPUs (AMD EPYC).", "phono3py and FourPhonon, phonon Boltzmann transport with three-phonon scattering and randomly sampled four-phonon processes, after a fit of force constants to given forces (20 atoms, 343 three-phonon q-points): 11 min on 16 vCPUs (AMD EPYC).", "Together these used 15 vCPU-hours."]}}